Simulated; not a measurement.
{"material": "amorphous SiO₂/largely crystalline HfO₂ with an oxide layer of 75% Li and 25% Ta", "family": "dipole layers between amorphous silica and largely crystalline hafnia", "design": {"dopant": "Ta", "codopant": "Li", "share": 75}, "added_cations_1e14_per_cm2": {"Li": 5.44, "Ta": 1.81}, "method": "Learned potentials made this structure. NEP89 quenched the two films, and PET-MAD relaxed them, and then, with every mass set to 25 u, melted the middle of the stack at 5000 K, held it at 3200 K for 4.5 ps, cooled it to 1400 K in 9 ps and then to 100 K, and relaxed it. r²SCAN at 500 eV (PAW, Γ point, dipole correction) then relaxed it for up to 12 steps, towards 0.12 eV/Å. Atoms tagged 0 stayed where the potentials put them, and those tagged 2 moved as one body. The undoped stacks' and crystalline oxides' values were calculated beforehand in the DFT code, with the same PAW files. A threshold shift is the vacuum step of a blank, which is the same stack with a layer of HfO₂, less this stack's.", "check_against_measurements": "This method missed its check: for six elements, differences between mean shifts were 0.32 V off, where 0.25 was allowed and predicting no change gives 0.44. That supports a large change's direction, and not its size. The other quantities are unchecked. No measured shift was compared for Li.", "limits": "There is no silicon channel, gate metal or fixed charge, and the layer was put at the interface by hand. The potentials have no explicit long-range electrostatics. PET-MAD's energies favour large dipoles more than r²SCAN's do, so it probably exaggerates differences between layers. The slab's free faces can set its gap. The melt's height is fixed by an assumed volume for each oxide, which the added thickness mostly repeats.", "note": "This is one small glass. Its step scatters from glass to glass by 0.6 to 1.2 V, depending on the layer, so only the mean of many is a prediction. A state's shares are as the DFT code divides it among the atoms, and another division would give other shares.", "zero_of_the_shifts": "The blank only adds HfO₂ to HfO₂, which should shift nothing, yet its vacuum step lies 0.26 ± 0.05 V from that of the stack with no layer, for an unknown cause. So the zero of these shifts is unsure by about that much, and those from the blank were mostly more negative than the measured ones.", "threshold_shift_of_all_cells_V": {"mean": -0.899, "standard_error": 0.077, "cells": 127, "mean_from_the_stack_with_no_layer": -0.644}, "r2SCAN": {"vacuum_step_hafnia_less_silica_eV": -0.733, "slab_gap_eV": 3.983, "highest_filled_state_shares": {"O": 0.94, "Si": 0.05, "Hf": 0.0, "Li": 0.01, "Ta": 0.0}, "lowest_empty_state_shares": {"O": 0.36, "Si": 0.01, "Hf": 0.09, "Li": 0.01, "Ta": 0.53}, "threshold_shift_V": -0.943, "largest_force_left_eV_per_angstrom": 0.19, "dopants": {"Li": {"effective_coordination_number": 3.39, "oxygen_bond_angstrom": 2.002, "share_of_its_oxygens_on_Si": 0.55, "share_of_its_oxygens_on_Hf": 0.5}, "Ta": {"effective_coordination_number": 4.49, "oxygen_bond_angstrom": 1.917, "share_of_its_oxygens_on_Si": 0.6, "share_of_its_oxygens_on_Hf": 0.3}}, "Si_O_Si_bridges": 41, "oxygens_on_one_Si": 14, "O_O_bonds": 0}, "structure_from_the_learned_potentials": {"cell_angstrom": [10.5, 10.5, 28.0], "elements": "O O O O Si O O Si Si Si O O Si O O O O Si Si O O O O O Si Si O Si O O O O O Si Si Si O Si Si Si Si O O O O O O Si O O O O O O O O O O Si Si Si O O Si O O Si O O O Si O O O Hf O O Hf O O O Hf O O Hf O Hf Hf O O O O Hf Hf Hf O O O Hf Hf O O O O O O O Hf Hf Hf Hf O O Hf Hf O O O O Hf O O Hf Hf O Hf O Hf O O O Hf O O O O O O Hf O O O O O Li O Li O Li Li O O Li O Ta O Li O Ta O", "tags": "0100101111100111011011101001101010000000011100100110101000010000011011102121121212222122211211122112222222111111122211111211211212121212222212111111111111111111", "positions_angstrom": [[6.782, 2.084, 7.478], [9.916, 8.579, 10.431], [2.41, 1.189, 8.275], [6.141, 0.869, 5.238], [1.457, 5.599, 12.222], [6.708, 7.78, 6.507], [5.154, 7.601, 12.036], [10.327, 10.06, 11.041], [10.122, 5.121, 9.852], [6.479, 8.547, 11.89], [3.262, 3.958, 14.326], [4.824, 8.987, 5.359], [7.979, 6.825, 6.925], [4.976, 2.036, 12.124], [4.559, 6.229, 9.938], [0.945, 5.853, 10.653], [10.348, 5.186, 8.16], [2.474, 0.264, 9.646], [8.645, 7.672, 9.861], [9.706, 1.882, 7.881], [1.231, 0.32, 10.663], [7.467, 8.359, 13.108], [8.918, 6.144, 10.275], [5.014, 4.557, 7.675], [5.21, 0.781, 11.096], [10.426, 5.354, 6.545], [1.465, 5.712, 6.093], [10.111, 0.237, 13.946], [2.327, 9.185, 9.178], [2.702, 5.34, 8.371], [9.822, 3.788, 10.685], [10.083, 3.88, 5.988], [9.467, 4.079, 14.532], [9.359, 0.531, 8.715], [7.016, 2.098, 5.865], [4.957, 0.007, 5.966], [5.346, 5.989, 5.417], [6.513, 0.741, 8.335], [1.21, 9.049, 7.999], [5.143, 7.518, 6.026], [9.977, 2.309, 6.334], [7.257, 8.231, 10.487], [9.563, 7.18, 15.383], [1.007, 4.117, 12.662], [9.336, 6.486, 6.049], [7.905, 10.429, 8.354], [3.793, 0.372, 10.499], [2.366, 6.455, 7.244], [0.948, 1.643, 5.999], [5.91, 10.072, 11.862], [6.125, 1.244, 9.836], [7.331, 5.355, 7.114], [0.815, 6.564, 13.364], [8.602, 1.874, 5.525], [4.134, 3.702, 9.996], [1.222, 7.476, 7.789], [6.362, 3.542, 5.465], [3.753, 7.246, 6.89], [2.174, 0.802, 6.679], [4.561, 6.174, 11.582], [5.979, 4.816, 6.395], [10.334, 9.829, 8.274], [5.356, 10.391, 7.564], [4.13, 4.898, 8.992], [1.809, 9.721, 6.651], [3.023, 6.034, 12.085], [6.694, 4.829, 13.442], [3.577, 0.885, 5.859], [9.316, 0.637, 10.335], [5.454, 4.993, 12.305], [0.617, 7.0, 14.928], [8.545, 7.534, 8.245], [7.692, 5.58, 20.935], [7.867, 4.228, 12.491], [2.44, 6.699, 21.232], [5.936, 9.191, 18.554], [4.202, 6.56, 16.985], [9.442, 1.447, 21.233], [6.176, 3.462, 14.318], [7.689, 8.106, 20.743], [4.311, 1.271, 17.197], [4.19, 4.115, 22.332], [4.182, 2.859, 20.749], [5.94, 8.072, 22.695], [2.439, 1.45, 21.233], [7.641, 4.205, 17.087], [5.942, 6.698, 21.227], [4.189, 9.364, 22.33], [2.442, 5.265, 22.762], [3.371, 9.312, 17.198], [0.86, 0.33, 17.588], [0.687, 8.105, 20.746], [6.018, 0.14, 17.17], [10.362, 9.44, 16.495], [5.96, 5.381, 17.403], [5.943, 5.264, 22.755], [0.688, 2.856, 20.75], [5.899, 6.724, 19.068], [4.239, 2.818, 18.614], [5.941, 1.448, 21.232], [9.441, 2.82, 22.703], [2.438, 8.072, 22.701], [5.94, 0.012, 22.758], [2.441, 0.014, 22.759], [4.19, 0.333, 20.939], [7.69, 2.856, 20.747], [4.608, 3.903, 16.727], [7.675, 7.96, 18.576], [7.582, 2.769, 18.535], [2.703, 4.41, 16.371], [2.544, 0.608, 16.381], [9.602, 1.66, 13.277], [3.81, 1.187, 14.691], [0.69, 9.361, 22.33], [7.691, 9.36, 22.328], [9.441, 0.01, 22.76], [5.881, 4.064, 18.934], [2.505, 1.696, 19.164], [1.868, 2.576, 16.547], [7.633, 8.02, 15.058], [0.576, 8.072, 17.734], [7.691, 0.331, 20.941], [0.684, 6.252, 18.431], [4.182, 7.933, 18.483], [9.439, 8.069, 22.698], [0.808, 2.63, 18.464], [2.572, 4.205, 18.396], [7.692, 4.114, 22.328], [7.387, 1.549, 16.922], [9.439, 5.263, 22.757], [5.972, 1.539, 19.104], [0.691, 4.112, 22.334], [2.487, 6.918, 19.153], [5.939, 2.823, 22.7], [6.306, 9.38, 15.673], [0.691, 0.329, 20.94], [0.692, 5.578, 20.941], [2.439, 2.823, 22.705], [9.442, 6.697, 21.228], [4.182, 8.108, 20.745], [9.324, 6.735, 19.131], [4.189, 5.582, 20.94], [1.371, 5.95, 16.003], [7.238, 6.958, 16.889], [0.901, 9.387, 19.187], [0.016, 4.409, 17.877], [2.965, 7.865, 15.989], [6.871, 6.06, 14.423], [9.206, 4.96, 16.251], [5.643, 3.471, 10.918], [9.446, 1.964, 19.036], [1.313, 8.424, 15.205], [7.649, 2.939, 15.624], [0.852, 0.435, 14.979], [4.47, 2.67, 13.894], [8.593, 9.309, 17.492], [2.248, 7.051, 9.898], [10.378, 9.846, 12.615], [9.66, 3.504, 12.834], [9.07, 9.867, 14.86]]}, "structure_after_r2SCAN": {"cell_angstrom": [10.5, 10.5, 28.0], "elements": "O O O O Si O O Si Si Si O O Si O O O O Si Si O O O O O Si Si O Si O O O O O Si Si Si O Si Si Si Si O O O O O O Si O O O O O O O O O O Si Si Si O O Si O O Si O O O Si O O O Hf O O Hf O O O Hf O O Hf O Hf Hf O O O O Hf Hf Hf O O O Hf Hf O O O O O O O Hf Hf Hf Hf O O Hf Hf O O O O Hf O O Hf Hf O Hf O Hf O O O Hf O O O O O O Hf O O O O O Li O Li O Li Li O O Li O Ta O Li O Ta O", "tags": "0100101111100111011011101001101010000000011100100110101000010000011011102121121212222122211211122112222222111111122211111211211212121212222212111111111111111111", "positions_angstrom": [[6.782, 2.084, 7.478], [9.929, 8.562, 10.377], [2.41, 1.189, 8.275], [6.141, 0.869, 5.238], [1.628, 5.556, 12.094], [6.708, 7.78, 6.507], [5.243, 7.58, 11.984], [10.36, 10.032, 10.978], [10.222, 5.155, 9.812], [6.545, 8.54, 11.77], [3.366, 3.876, 14.182], [4.824, 8.987, 5.359], [7.979, 6.825, 6.925], [5.142, 2.036, 12.219], [4.638, 6.256, 9.832], [1.049, 5.898, 10.572], [10.348, 5.186, 8.16], [2.518, 0.28, 9.652], [8.666, 7.647, 9.845], [9.706, 1.882, 7.881], [1.232, 0.341, 10.605], [7.693, 8.308, 12.831], [8.995, 6.132, 10.281], [5.014, 4.557, 7.675], [5.246, 0.813, 11.156], [10.426, 5.354, 6.545], [1.465, 5.712, 6.093], [10.125, 0.209, 13.786], [2.36, 9.197, 9.162], [2.702, 5.34, 8.371], [10.023, 3.747, 10.528], [10.083, 3.88, 5.988], [9.653, 4.005, 14.275], [9.359, 0.531, 8.715], [7.016, 2.098, 5.865], [4.957, 0.007, 5.966], [5.346, 5.989, 5.417], [6.513, 0.741, 8.335], [1.21, 9.049, 7.999], [5.143, 7.518, 6.026], [9.977, 2.309, 6.334], [7.231, 8.208, 10.33], [9.904, 7.254, 15.21], [1.171, 4.078, 12.498], [9.336, 6.486, 6.049], [7.905, 10.429, 8.354], [3.805, 0.416, 10.554], [2.366, 6.455, 7.244], [0.948, 1.643, 5.999], [5.962, 10.045, 11.817], [6.11, 1.248, 9.83], [7.331, 5.355, 7.114], [1.049, 6.584, 13.211], [8.602, 1.874, 5.525], [4.095, 3.722, 10.009], [1.222, 7.476, 7.789], [6.362, 3.542, 5.465], [3.753, 7.246, 6.89], [2.174, 0.802, 6.679], [4.715, 6.152, 11.469], [5.979, 4.816, 6.395], [10.334, 9.829, 8.274], [5.356, 10.391, 7.564], [4.13, 4.898, 8.992], [1.809, 9.721, 6.651], [3.191, 5.972, 11.979], [6.93, 4.732, 13.155], [3.577, 0.885, 5.859], [9.32, 0.621, 10.334], [5.677, 4.982, 12.075], [0.95, 7.096, 14.74], [8.545, 7.534, 8.245], [8.116, 5.13, 20.532], [8.09, 4.159, 12.185], [2.864, 6.249, 20.828], [6.262, 8.763, 18.247], [4.52, 6.034, 16.612], [9.866, 0.997, 20.83], [6.499, 3.447, 14.094], [8.114, 7.656, 20.34], [4.776, 0.72, 16.849], [4.614, 3.665, 21.928], [4.606, 2.408, 20.345], [6.365, 7.621, 22.291], [2.864, 1.0, 20.83], [8.146, 3.969, 16.763], [6.366, 6.247, 20.823], [4.614, 8.914, 21.926], [2.867, 4.815, 22.358], [3.621, 8.857, 17.0], [1.177, 0.154, 17.344], [1.111, 7.655, 20.342], [6.603, -0.238, 16.9], [10.494, 9.439, 16.242], [6.366, 4.996, 16.93], [6.368, 4.813, 22.352], [1.112, 2.406, 20.347], [6.326, 6.269, 18.653], [4.665, 2.31, 18.189], [6.366, 0.998, 20.828], [9.865, 2.37, 22.3], [2.862, 7.622, 22.298], [6.364, -0.438, 22.355], [2.866, -0.436, 22.356], [4.614, -0.117, 20.536], [8.114, 2.405, 20.344], [4.907, 3.336, 16.131], [8.012, 7.586, 18.222], [8.003, 2.455, 18.117], [2.943, 4.265, 16.271], [2.936, 0.229, 16.116], [9.574, 1.576, 13.066], [3.912, 0.975, 14.456], [1.114, 8.911, 21.927], [8.115, 8.91, 21.925], [9.866, -0.44, 22.357], [6.241, 3.642, 18.397], [2.941, 1.195, 18.768], [2.396, 2.232, 16.327], [7.887, 7.838, 14.74], [0.717, 8.068, 17.508], [8.115, -0.119, 20.538], [1.019, 6.224, 17.987], [4.58, 7.521, 18.123], [9.864, 7.619, 22.294], [1.296, 2.267, 18.112], [3.253, 3.768, 18.188], [8.116, 3.664, 21.925], [7.781, 1.338, 16.469], [9.864, 4.813, 22.354], [6.47, 1.116, 18.716], [1.115, 3.662, 21.931], [2.847, 6.54, 18.728], [6.364, 2.373, 22.296], [6.457, 9.032, 15.38], [1.115, -0.121, 20.537], [1.117, 5.128, 20.538], [2.864, 2.372, 22.302], [9.867, 6.247, 20.825], [4.606, 7.658, 20.342], [9.651, 6.296, 18.71], [4.614, 5.132, 20.537], [1.77, 6.076, 15.792], [7.574, 6.655, 16.52], [1.429, 9.263, 18.787], [0.92, 4.225, 17.301], [3.28, 7.559, 15.665], [7.154, 5.989, 14.094], [9.67, 4.731, 15.969], [5.602, 3.394, 10.898], [9.876, 1.752, 18.591], [1.639, 8.537, 15.016], [8.122, 2.78, 15.182], [0.798, 0.452, 14.853], [4.679, 2.628, 14.135], [8.665, 9.206, 17.241], [2.407, 7.159, 9.914], [10.493, 9.759, 12.532], [9.831, 3.408, 12.579], [9.107, 9.787, 14.67]]}, "run_times": ["melt and quench of 2 cells with the learned potential PET-MAD, 64 runs (160 atoms): 2,686 to 5,239 s each on 4 vCPUs (AMD EPYC, Intel Xeon).", "r²SCAN relaxation, 127 runs (160 atoms): 99 to 911 s each on 16 vCPUs (AMD EPYC, Intel Xeon).", "HSE06 single point, 3 runs (160 atoms): 622 to 738 s each on 16 vCPUs (Intel Xeon)."]}